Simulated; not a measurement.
{"formula": "Eu5Pb3", "space_group": "I4/mcm", "property": "surface energy and work function", "of": {"face": "(2 1 1)", "termination": "Eu, with Eu at 0.28 Å and Eu at 0.44 Å beneath it as cut"}, "method": {"name": "r²SCAN on a slab", "program": "dft", "known_error": "In our r²SCAN tests on four faces of Fe and Ni, work functions were 0.25 to 1.0 eV too low, and Fe's mean surface energy matched measurement; other magnets' are untested."}, "notes": ["The slab was started in the crystal's magnetic order, and no other was tried at the face.", "The surface stress is rough: in our test on one face of a metal, it went from 0.8 to 1.9 N/m with the mesh and the thickness.", "The moments are sizes, for each element's outermost atoms, however deep those lie. Each is within a sphere whose radius is about 0.4 of its atom's shortest bond, so a change in that bond at the face changes the value by that alone.", "The cut breaks 16.8 Eu–Eu (3.23 to 4.14 Å), 16.0 Eu–Pb (3.32 to 3.73 Å) and 0.8 Pb–Pb (3.23 Å) bonds per nm², for the two new faces together.", "The slab is bare and stoichiometric. A learned potential (PET-OMat) chose its cut and starting positions, from which r²SCAN relaxed it. A reconstruction may have been missed, and no other thickness was tried.", "The values leave out spin–orbit coupling.", "The remaining notes are on the crystal's structure and ground state.", "r²SCAN puts Eu's filled 4f levels too high, which narrows the gap of a compound of divalent Eu or closes it, and its volume can be 5% too small.", "r²SCAN can choose the wrong magnetic order in a metal."], "caution": "Some of these results are doubtful; see the notes after them.", "values": {"surface_energy_J_per_m2": 0.63, "work_function_eV": 2.7, "tensile_surface_stress_averaged_over_directions_N_per_m": 0.9, "outer_atoms_move_out_from_slab_middle_A": {"Eu": -0.24}, "moment_within_spheres_of_topmost_atoms_μB": {"Eu": 6.99}, "their_moment_within_spheres_in_the_crystal_μB": {"Eu": 6.91}}, "structure": {"cell": {"a": 12.92, "c": 6.461}, "sites": [["Eu", "4b", 0, 0.5, 0.25], ["Eu", "16k", 0.0848, 0.2175, 0], ["Pb", "4a", 0, 0, 0.25], ["Pb", "8h", 0.1585, 0.6585, 0]], "relaxed_in": "r²SCAN", "starting_structure": "a measured one from the Crystallography Open Database", "slab": {"atoms": 96, "thickness_A": 12.9, "surface_cell": {"a": 14.45, "b": 18.27, "gamma": 108.4}}}, "ground_state": {"method": "r²SCAN", "program": "dft", "energy_above_hull_meV_per_atom": 0, "magnetic_order": "antiferromagnetic"}, "notes_on_the_results": {"notes": ["Another cut of this face, which the learned potential puts about as low or lower, wasn't calculated to the end or failed a check.", "The remaining notes are on the crystal's structure and ground state.", "Learned potentials relaxed some other structures of this formula and put them higher, and DFT didn't calculate them, so one may still be lower.", "Spin–orbit coupling takes the ground state's density of states at the Fermi level from 1.47 to 2.06 per eV per atom. So large a change may come from a sharp peak, and is then unreliable."]}, "run_times": {"this_property": ["The learned potential PET-OMat, first guess at the structure, which DFT may not use (32 atoms): 8 s on 4 vCPUs (AMD EPYC).", "The learned potential PET-OMat, screening and relaxations of candidate slabs, 3 runs (at most 96 atoms): from 57 s (1 face) to 4.4 min (9 faces) on 16 vCPUs (AMD EPYC), summing to 6.5 min.", "r²SCAN relaxation in a fixed cell, 2 runs (96 atoms, 6 k-points, spin-polarised, cell with vacuum): 7.3 min (6 steps) and 8.1 min (7 steps) on 32 vCPUs (Intel Xeon).", "r²SCAN relaxation in a fixed cell, 3 runs (spin-polarised, cell with vacuum): from 3.8 min (32 atoms, 18 k-points, 5 steps) to 12 min (64 atoms, 12 k-points, 5 steps) on 16 vCPUs, summing to 21 min.", "r²SCAN single point, 8 runs (spin-polarised): from 94 s (32 atoms, 216 k-points) to 13 min (96 atoms, 12 k-points, cell with vacuum) on 16 vCPUs, summing to 49 min.", "Together these used 29 vCPU-hours.", "These runs were for 5 cuts of its faces together."]}}